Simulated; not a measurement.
{"material": "amorphous SiO₂/largely crystalline HfO₂ with an oxide layer of 50% In and 50% Mo", "family": "dipole layers between amorphous silica and largely crystalline hafnia", "design": {"dopant": "Mo", "codopant": "In", "share": 50}, "added_cations_1e14_per_cm2": {"In": 3.63, "Mo": 3.63}, "method": "Learned potentials made this structure. NEP89 quenched the two films, and PET-MAD relaxed them, and then, with every mass set to 25 u, melted the middle of the stack at 5000 K, held it at 3200 K for 4.5 ps, cooled it to 1400 K in 9 ps and then to 100 K, and relaxed it. r²SCAN at 500 eV (PAW, Γ point, dipole correction) then relaxed it for up to 12 steps, towards 0.12 eV/Å. Atoms tagged 0 stayed where the potentials put them, and those tagged 2 moved as one body. The undoped stacks' and crystalline oxides' values were calculated beforehand in the DFT code, with the same PAW files. A threshold shift is the vacuum step of a blank, which is the same stack with a layer of HfO₂, less this stack's.", "check_against_measurements": "This method missed its check: for six elements, differences between mean shifts were 0.32 V off, where 0.25 was allowed and predicting no change gives 0.44. That supports a large change's direction, and not its size. The other quantities are unchecked. No measured shift was compared for In. No measured shift was compared for Mo.", "limits": "There is no silicon channel, gate metal or fixed charge, and the layer was put at the interface by hand. The potentials have no explicit long-range electrostatics. PET-MAD's energies favour large dipoles more than r²SCAN's do, so it probably exaggerates differences between layers. The slab's free faces can set its gap. The melt's height is fixed by an assumed volume for each oxide, which the added thickness mostly repeats.", "note": "This is one small glass. Its step scatters from glass to glass by 0.6 to 1.2 V, depending on the layer, so only the mean of many is a prediction. A state's shares are as the DFT code divides it among the atoms, and another division would give other shares.", "zero_of_the_shifts": "The blank only adds HfO₂ to HfO₂, which should shift nothing, yet its vacuum step lies 0.26 ± 0.05 V from that of the stack with no layer, for an unknown cause. So the zero of these shifts is unsure by about that much, and those from the blank were mostly more negative than the measured ones. This layer's mean shift is negative from the blank and positive from the stack with no layer, so the calculation doesn't show which way it moves a threshold.", "threshold_shift_of_all_cells_V": {"mean": -0.236, "standard_error": 0.079, "cells": 126, "mean_from_the_stack_with_no_layer": 0.022}, "r2SCAN": {"vacuum_step_hafnia_less_silica_eV": -0.732, "slab_gap_eV": 2.012, "highest_filled_state_shares": {"Si": 0.0, "O": 0.95, "Hf": 0.05, "Mo": 0.0, "In": 0.0}, "lowest_empty_state_shares": {"Si": 0.01, "O": 0.37, "Hf": 0.01, "Mo": 0.55, "In": 0.06}, "threshold_shift_V": -1.243, "largest_force_left_eV_per_angstrom": 0.068, "dopants": {"In": {"effective_coordination_number": 3.88, "oxygen_bond_angstrom": 2.076, "share_of_its_oxygens_on_Si": 0.53, "share_of_its_oxygens_on_Hf": 0.27}, "Mo": {"effective_coordination_number": 4.1, "oxygen_bond_angstrom": 1.806, "share_of_its_oxygens_on_Si": 0.12, "share_of_its_oxygens_on_Hf": 0.41}}, "Si_O_Si_bridges": 43, "oxygens_on_one_Si": 10, "O_O_bonds": 0}, "structure_from_the_learned_potentials": {"cell_angstrom": [10.5, 10.5, 30.0], "elements": "Si Si O O O Si O Si Si O O Si O O Si O O O O O O Si O O Si Si Si Si O O O Si O O O O Si O Si O O O O O Si O O O Si O O Si O Si O O Si O O O Si O Si O O O O O Si O Si O O O O Hf O Hf O Hf O O Hf O Hf Hf O O Hf O O O Hf O Hf O Hf O O O Hf O Hf O Hf Hf O Hf O O O O O O O O O O O O Hf O O O O Hf Hf O O Hf O O O Hf Hf Hf O Hf O O Hf O O O O O O Mo O O O O O O Mo O O In Mo O In O In O O O In O O Mo", "tags": "01101100010001111011011010111101100111011111110010010011101000001100010021211111222212222112121221111122111221211121212122121212122221222111221111111111111111111111111111", "positions_angstrom": [[5.265, 9.789, 6.311], [7.49, 5.825, 9.35], [0.938, 8.095, 14.062], [4.364, 3.748, 6.716], [8.784, 5.704, 10.445], [8.648, 5.281, 13.277], [2.082, 4.79, 7.366], [4.171, 7.804, 8.324], [0.012, 1.104, 7.038], [0.574, 2.911, 15.215], [4.382, 6.175, 8.043], [0.307, 8.926, 6.046], [2.952, 1.602, 7.521], [9.982, 0.505, 14.52], [9.135, 7.161, 11.183], [4.348, 6.122, 11.838], [3.847, 7.9, 14.795], [5.263, 8.869, 7.688], [6.934, 2.676, 10.734], [8.653, 1.605, 12.456], [6.665, 4.502, 8.836], [5.12, 7.324, 11.08], [1.8, 2.93, 9.268], [0.81, 10.486, 6.149], [9.908, 0.675, 12.9], [8.231, 9.89, 6.283], [0.68, 8.608, 12.528], [5.094, 8.655, 13.874], [2.332, 5.535, 10.251], [0.83, 1.274, 12.28], [0.596, 0.721, 8.536], [4.664, 1.313, 13.73], [7.656, 4.112, 12.728], [3.448, 6.298, 5.675], [4.139, 8.991, 5.385], [8.41, 6.803, 12.606], [2.242, 0.525, 11.788], [2.585, 4.054, 12.315], [2.056, 1.378, 8.854], [6.466, 6.772, 10.267], [9.052, 8.225, 9.947], [9.899, 9.612, 12.374], [5.318, 8.423, 12.269], [5.015, 10.254, 14.16], [7.312, 2.566, 12.312], [2.591, 0.659, 10.199], [1.498, 8.148, 5.255], [10.365, 4.466, 8.842], [5.058, 7.204, 15.825], [6.758, 9.815, 5.624], [2.825, 8.132, 7.466], [5.864, 3.391, 9.759], [8.307, 6.558, 8.135], [2.994, 7.885, 5.858], [4.202, 8.012, 9.92], [2.002, 9.421, 12.074], [3.445, 4.907, 11.222], [8.932, 0.849, 6.674], [0.24, 7.312, 11.607], [9.318, 9.075, 5.357], [3.603, 5.219, 6.936], [0.397, 2.699, 6.927], [4.455, 2.186, 7.322], [5.073, 0.924, 6.485], [4.58, 3.956, 10.546], [10.2, 4.78, 12.731], [5.297, 2.321, 8.721], [10.45, 8.149, 7.464], [1.056, 3.74, 8.036], [3.476, 1.118, 12.612], [9.045, 8.014, 8.294], [8.076, 9.159, 7.716], [2.082, 5.666, 24.685], [3.756, 9.835, 19.065], [9.078, 5.666, 24.682], [9.176, 8.523, 19.229], [7.151, 0.586, 16.506], [3.85, 5.949, 20.578], [7.89, 9.507, 14.46], [7.336, 0.529, 20.553], [9.071, 2.856, 24.741], [2.076, 0.415, 24.691], [0.329, 1.707, 24.319], [0.332, 0.454, 22.736], [9.098, 3.351, 19.462], [9.084, 9.545, 23.222], [9.082, 0.417, 24.693], [0.328, 3.18, 22.933], [3.83, 6.956, 24.318], [7.308, 4.433, 19.354], [5.753, 7.077, 20.43], [5.579, 8.106, 24.745], [7.402, 5.957, 20.611], [5.575, 0.415, 24.678], [2.05, 8.485, 19.394], [7.337, 0.448, 22.735], [2.08, 4.293, 23.214], [9.115, 4.582, 21.11], [2.158, 4.582, 21.045], [3.871, 2.091, 19.148], [5.58, 3.244, 19.505], [5.537, 9.799, 21.015], [9.075, 4.291, 23.216], [7.316, 5.702, 22.735], [0.344, 5.984, 20.617], [3.845, 0.664, 20.608], [2.278, 5.57, 15.172], [5.572, 4.296, 23.218], [2.082, 2.858, 24.742], [9.054, 7.144, 20.8], [2.08, 8.108, 24.743], [9.092, 9.788, 21.017], [2.074, 9.786, 21.055], [5.673, 1.785, 20.88], [7.334, 8.426, 22.933], [0.053, 6.608, 16.262], [5.575, 5.664, 24.696], [9.156, 1.8, 20.746], [3.818, 0.446, 22.73], [6.166, 7.702, 14.692], [5.58, 9.537, 23.214], [5.572, 2.856, 24.742], [0.345, 9.814, 19.09], [3.831, 8.422, 22.925], [7.299, 9.518, 19.134], [3.824, 1.706, 24.311], [2.174, 3.319, 19.396], [3.827, 3.17, 22.917], [5.504, 4.585, 21.112], [7.329, 6.955, 24.319], [0.332, 8.426, 22.923], [0.334, 5.703, 22.73], [7.322, 3.176, 22.923], [0.348, 0.639, 20.594], [0.332, 6.96, 24.313], [2.081, 9.544, 23.216], [3.834, 5.699, 22.734], [5.365, 8.577, 19.07], [7.395, 1.949, 18.942], [2.061, 7.099, 20.921], [7.325, 1.709, 24.314], [9.085, 8.106, 24.745], [3.896, 4.568, 19.066], [4.94, 5.629, 16.054], [2.159, 8.053, 16.948], [1.562, 0.576, 16.495], [8.588, 5.416, 14.848], [7.463, 2.441, 16.792], [9.185, 9.024, 16.889], [4.118, 2.315, 14.869], [6.027, 1.914, 13.042], [9.396, 1.468, 16.795], [0.383, 7.308, 19.032], [8.697, 3.795, 17.356], [0.741, 1.999, 16.782], [7.456, 2.867, 15.166], [3.689, 7.313, 19.091], [0.487, 4.838, 10.715], [8.673, 10.253, 15.745], [0.33, 4.515, 19.22], [1.369, 4.161, 13.879], [2.012, 1.824, 20.797], [8.582, 5.88, 16.793], [8.065, 6.858, 18.464], [5.813, 3.14, 17.3], [0.446, 2.086, 18.746], [4.04, 3.824, 16.291], [5.406, 8.033, 17.158], [2.202, 3.253, 17.235], [1.538, 7.189, 15.596]]}, "structure_after_r2SCAN": {"cell_angstrom": [10.5, 10.5, 30.0], "elements": "Si Si O O O Si O Si Si O O Si O O Si O O O O O O Si O O Si Si Si Si O O O Si O O O O Si O Si O O O O O Si O O O Si O O Si O Si O O Si O O O Si O Si O O O O O Si O Si O O O O Hf O Hf O Hf O O Hf O Hf Hf O O Hf O O O Hf O Hf O Hf O O O Hf O Hf O Hf Hf O Hf O O O O O O O O O O O O Hf O O O O Hf Hf O O Hf O O O Hf Hf Hf O Hf O O Hf O O O O O O Mo O O O O O O Mo O O In Mo O In O In O O O In O O Mo", "tags": "01101100010001111011011010111101100111011111110010010011101000001100010021211111222212222112121221111122111221211121212122121212122221222111221111111111111111111111111111", "positions_angstrom": [[5.265, 9.789, 6.311], [7.51, 5.812, 9.342], [1.285, 7.966, 13.833], [4.364, 3.748, 6.716], [8.805, 5.676, 10.403], [8.86, 5.21, 13.187], [2.082, 4.79, 7.366], [4.171, 7.804, 8.324], [0.012, 1.104, 7.038], [0.921, 2.745, 15.02], [4.382, 6.175, 8.043], [0.307, 8.926, 6.046], [2.952, 1.602, 7.521], [10.266, 0.404, 14.322], [9.269, 7.102, 11.113], [4.439, 6.14, 11.829], [4.184, 7.843, 14.715], [5.263, 8.869, 7.688], [7.143, 2.592, 10.598], [8.942, 1.52, 12.24], [6.665, 4.502, 8.836], [5.165, 7.336, 11.02], [1.786, 2.923, 9.281], [0.81, 10.486, 6.149], [10.182, 0.586, 12.711], [8.231, 9.89, 6.283], [0.942, 8.502, 12.325], [5.337, 8.638, 13.735], [2.548, 5.471, 10.158], [1.113, 1.187, 12.155], [0.596, 0.721, 8.536], [4.966, 1.241, 13.594], [7.904, 4.028, 12.594], [3.448, 6.298, 5.675], [4.139, 8.991, 5.385], [8.646, 6.753, 12.571], [2.51, 0.434, 11.68], [2.712, 4.008, 12.224], [2.056, 1.378, 8.854], [6.49, 6.788, 10.208], [9.1, 8.213, 9.936], [10.176, 9.522, 12.187], [5.4, 8.497, 12.12], [5.315, 10.212, 14.099], [7.595, 2.479, 12.163], [2.757, 0.632, 10.085], [1.498, 8.148, 5.255], [10.365, 4.466, 8.842], [5.525, 7.107, 15.589], [6.758, 9.815, 5.624], [2.825, 8.132, 7.466], [5.986, 3.327, 9.749], [8.307, 6.558, 8.135], [2.994, 7.885, 5.858], [4.188, 8.009, 9.907], [2.264, 9.32, 11.882], [3.62, 4.873, 11.196], [8.932, 0.849, 6.674], [0.421, 7.216, 11.41], [9.318, 9.075, 5.357], [3.603, 5.219, 6.936], [0.397, 2.699, 6.927], [4.455, 2.186, 7.322], [5.073, 0.924, 6.485], [4.803, 3.902, 10.665], [10.42, 4.745, 12.675], [5.297, 2.321, 8.721], [10.45, 8.149, 7.464], [1.056, 3.74, 8.036], [3.779, 0.989, 12.475], [9.045, 8.014, 8.294], [8.076, 9.159, 7.716], [2.706, 5.573, 24.355], [4.379, 9.725, 18.745], [9.702, 5.573, 24.352], [9.787, 8.438, 18.97], [7.63, 0.42, 16.271], [4.464, 5.842, 20.231], [8.388, 9.142, 14.33], [7.943, 0.439, 20.248], [9.695, 2.764, 24.411], [2.701, 0.323, 24.361], [0.953, 1.615, 23.989], [0.957, 0.361, 22.406], [9.71, 3.234, 19.169], [9.708, 9.452, 22.892], [9.707, 0.324, 24.363], [0.952, 3.088, 22.603], [4.454, 6.863, 23.988], [7.931, 4.359, 18.979], [6.343, 6.977, 20.148], [6.204, 8.013, 24.415], [8.019, 5.872, 20.285], [6.199, 0.323, 24.348], [2.66, 8.378, 19.076], [7.962, 0.356, 22.405], [2.705, 4.201, 22.884], [9.708, 4.487, 20.778], [2.793, 4.481, 20.704], [4.489, 1.991, 18.81], [6.205, 3.138, 19.174], [6.148, 9.702, 20.691], [9.699, 4.198, 22.886], [7.94, 5.609, 22.406], [0.953, 5.884, 20.304], [4.459, 0.562, 20.278], [2.732, 5.518, 14.997], [6.197, 4.203, 22.888], [2.706, 2.765, 24.412], [9.675, 7.049, 20.542], [2.704, 8.015, 24.414], [9.716, 9.699, 20.701], [2.697, 9.692, 20.726], [6.281, 1.692, 20.557], [7.958, 8.334, 22.603], [0.485, 6.446, 15.985], [6.199, 5.571, 24.366], [9.756, 1.701, 20.454], [4.442, 0.354, 22.4], [6.472, 7.629, 14.342], [6.205, 9.444, 22.884], [6.196, 2.763, 24.412], [0.963, 9.714, 18.784], [4.455, 8.33, 22.595], [7.91, 9.438, 18.842], [4.449, 1.614, 23.982], [2.771, 3.203, 19.093], [4.451, 3.077, 22.587], [6.116, 4.477, 20.753], [7.953, 6.862, 23.99], [0.957, 8.334, 22.593], [0.958, 5.61, 22.401], [7.946, 3.083, 22.593], [0.966, 0.537, 20.286], [0.957, 6.867, 23.984], [2.706, 9.451, 22.886], [4.458, 5.606, 22.404], [5.99, 8.473, 18.787], [7.987, 1.853, 18.643], [2.683, 6.99, 20.588], [7.95, 1.617, 23.984], [9.709, 8.013, 24.415], [4.498, 4.458, 18.665], [5.409, 5.54, 15.796], [2.547, 7.978, 16.752], [2.092, 0.452, 16.174], [8.747, 5.317, 14.754], [8.081, 2.289, 16.51], [9.764, 8.842, 16.699], [4.449, 2.292, 14.685], [6.341, 1.798, 12.908], [9.919, 1.21, 16.668], [0.963, 7.199, 18.742], [9.351, 3.615, 17.046], [1.225, 1.826, 16.549], [8.164, 2.576, 14.858], [4.305, 7.205, 18.749], [0.693, 4.828, 10.667], [9.099, 10.019, 15.571], [0.93, 4.409, 18.906], [1.599, 4.175, 13.845], [2.64, 1.724, 20.488], [9.041, 5.731, 16.676], [8.573, 6.802, 18.286], [6.448, 3.044, 16.95], [1.026, 1.951, 18.51], [4.543, 3.744, 16.152], [6.05, 7.923, 16.866], [2.675, 3.118, 16.957], [1.965, 7.122, 15.38]]}, "run_times": ["melt and quench of 2 cells with the learned potential PET-MAD, 64 runs (170 atoms): 1,964 to 9,350 s each on 4 vCPUs (AMD EPYC, Intel Xeon).", "r²SCAN relaxation, 128 runs (170 atoms): 116 to 1,309 s each on 16 vCPUs (AMD EPYC, Intel Xeon).", "HSE06 single point, 4 runs (170 atoms): 805 to 995 s each on 16 vCPUs (Intel Xeon)."]}